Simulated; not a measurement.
{"formula": "CaAl2Si3O10", "space_group": "Cc", "property": "relaxed structure and formation energy", "method": {"name": "r²SCAN", "program": "dft", "known_error": "On oxides and halides in our tests, it missed measured formation enthalpies by 0.07 eV per atom and volumes by 1% on average. Its competing phases and elements may have used any of our builds. Put on one zero, their energies agreed within 0.13 meV per atom in nine of ten, but about one magnetic run in fifty ended in another state."}, "notes": ["A learned potential took the relaxation's first steps, and DFT finished it. No distortion of lower symmetry was looked for, except any that an order of spins or orbitals brings, so the crystal may be unstable against one.", "The hull is built from a list of measured and predicted phases of these elements, in the same method. Most of those were relaxed by a learned potential and then loosely by DFT, which in a few left the potential's cell as it was.", "A label such as Al1 counts that element's sites, in the structure's order.", "The formation energy is relative to fcc Ca, fcc Al, diamond Si and O₂ molecules.", "The gap in r²SCAN is typically 20 to 30% too narrow, by our tests."], "values": {"formation_energy_eV_per_atom": -3.121, "energy_above_hull_meV_per_atom": 83, "cohesive_energy_eV_per_atom": 6.35, "band_gap_eV": 5.38, "gap_is_direct": false, "least_direct_gap_eV": 5.4, "density_g_per_cm3": 2.46, "volume_Å3_per_atom": 14.27, "magnetic_order": "none", "dimensions_of_bonding": 3, "is_polar": true, "nearest_neighbours_Å": {"Si–O": 1.57, "Al–O": 1.72, "Ca–O": 2.4}, "neighbours": {"Ca": "8 O at 2.40 to 2.96 Å", "Al1 and Al2": "4 O at 1.72 to 1.79 Å [AlO₄ tetrahedron, angles 99 to 126°]", "Si1, Si2 and Si3": "4 O at 1.57 to 1.67 Å [SiO₄ tetrahedron, angles 100 to 118°]", "O1 and O5": "1 Si at 1.57 to 1.60 Å and 1 Al at 1.72 Å (Si–O–Al 146 to 158°)", "O2, O4, O7 and O8": "1 Si at 1.62 to 1.64 Å, 1 Al at 1.76 to 1.79 Å (Si–O–Al 112 to 123°) and 1 Ca at 2.40 to 2.49 Å", "O3 and O6": "1 Si at 1.60 to 1.61 Å, 1 Al at 1.74 to 1.77 Å (Si–O–Al 137 to 139°) and 1 Ca at 2.75 to 2.96 Å", "O9": "2 Si at 1.63 Å (163° apart) and 1 Ca at 2.80 Å", "O10": "2 Si at 1.65 and 1.67 Å (123° apart) and 1 Ca at 2.55 Å"}, "shortest_distances_of_other_pairs_Å": {"Al–Si": 2.82, "Si–Si": 2.92, "Ca–Al": 3.04, "Ca–Si": 3.07, "Al–Al": 3.81}, "lowest_mixture_of_other_formulas": [{"formula": "Ca3Al2Si3O12", "space_group": "Ia-3d", "share_of_atoms": 0.417, "formation_energy_eV_per_atom": -3.313, "structure_is_from": "the Materials Project"}, {"formula": "Al2SiO5", "space_group": "P-1", "share_of_atoms": 0.333, "formation_energy_eV_per_atom": -3.207, "structure_is_from": "the Materials Project"}, {"formula": "SiO2", "space_group": "P3_221", "share_of_atoms": 0.25, "formation_energy_eV_per_atom": -3.021, "structure_is_from": "the Materials Project"}], "energy_above_that_mixture_meV_per_atom": 83}, "structure": {"cell": {"a": 6.537, "b": 16.21, "c": 8.981, "beta": 106.39}, "sites": [["Ca", "4a", 0, 0.1147, 0], ["Al", "4a", 0.0192, 0.4001, 0.3693], ["Al", "4a", 0.371, 0.151, 0.4375], ["Si", "4a", 0.0735, 0.1129, 0.6615], ["Si", "4a", 0.191, 0.4884, 0.1134], ["Si", "4a", 0.1971, 0.2657, 0.1932], ["O", "4a", 0.028, 0.4359, 0.981], ["O", "4a", 0.0323, 0.2621, 0.0202], ["O", "4a", 0.1007, 0.3037, 0.3236], ["O", "4a", 0.1616, 0.4146, 0.5656], ["O", "4a", 0.1775, 0.1408, 0.5326], ["O", "4a", 0.1761, 0.463, 0.2827], ["O", "4a", 0.2411, 0.0949, 0.8323], ["O", "4a", 0.2567, 0.1691, 0.2361], ["O", "4a", 0.4097, 0.3203, 0.1995], ["O", "4a", 0.4429, 0.4744, 0.1106]], "relaxed_in": "r²SCAN", "before_relaxation": {"source": "a calculated one from the Open Quantum Materials Database", "space_group": "Cc", "cell": {"a": 6.514, "b": 15.981, "c": 8.899, "beta": 106.32}, "sites": [["Ca", "4a", 0, 0.1121, 0], ["Al", "4a", 0.0165, 0.3971, 0.3767], ["Al", "4a", 0.3688, 0.149, 0.4344], ["Si", "4a", 0.0716, 0.1123, 0.6626], ["Si", "4a", 0.1896, 0.4911, 0.1203], ["Si", "4a", 0.1913, 0.264, 0.1903], ["O", "4a", 0.0238, 0.4402, 0.9822], ["O", "4a", 0.0292, 0.2616, 0.0134], ["O", "4a", 0.0869, 0.2989, 0.3221], ["O", "4a", 0.1594, 0.4092, 0.5769], ["O", "4a", 0.1728, 0.1396, 0.5295], ["O", "4a", 0.1798, 0.4609, 0.2914], ["O", "4a", 0.2374, 0.0946, 0.8375], ["O", "4a", 0.2552, 0.165, 0.2299], ["O", "4a", 0.4055, 0.32, 0.1999], ["O", "4a", 0.443, 0.4778, 0.1138]]}}, "notes_on_the_results": {"notes": ["Through its 8 O, Ca shares a face with 1 Al, edges with 4 Si, and corners with 3 Al and 2 Si. Through its 4 O, Al1 shares a face with 1 Ca, and corners with 1 Ca and 4 Si. Through its 4 O, Al2 shares corners with 2 Ca and 4 Si. Through its 4 O, Si1 shares an edge with 1 Ca, and corners with 1 Ca, 2 Al and 2 Si (Si–O–Si 123 to 163°). Through its 4 O, Si2 shares an edge with 1 Ca, and corners with 1 Ca, 3 Al and 1 Si (Si–O–Si 123°). Through its 4 O, Si3 shares edges with 2 Ca, and corners with 3 Al and 1 Si (Si–O–Si 163°).", "Learned potentials relaxed some other structures of this formula and put them higher, and DFT didn't calculate them. The nearest is in space group P1, and is estimated to lie about 210 meV per atom higher.", "The relaxed crystal is itself among the listed phases, one from the Materials Project, and the Materials Project or the COD lists a sample in its space group.", "No moments survive from a start with parallel spins.", "The band gap is indirect, from the zone-boundary point k = (0.5, 0.5, 0) to Γ. The least direct gap lies at Γ. Here k is in the reciprocal axes of the conventional cell."]}, "run_times": {"relaxation_and_ground_state": ["The learned potential PET-MAD, first guess at the structure, which DFT may not use (32 atoms): 13 s on 4 vCPUs (Intel Xeon).", "r²SCAN single point, 2 runs (32 atoms): 13 s (24 k-points, spin-polarised) and 31 s (96 k-points) on 16 vCPUs.", "r²SCAN relaxation (32 atoms, 24 k-points, 5 steps): 20 s on 16 vCPUs (AMD EPYC).", "r²SCAN single point with band energies, 2 runs (32 atoms, 24 k-points): 13 s (bands at 13 k-points) and 27 s (bands at 67 k-points) on 16 vCPUs (AMD EPYC).", "Together these used 29 vCPU-minutes."]}}